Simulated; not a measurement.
{"formula": "Tl5Sb2Br12", "space_group": "C2/m", "property": "electric field gradients and quadrupole couplings", "method": {"name": "r²SCAN+rVV10", "program": "dft", "known_error": "In our tests on 74 crystals, none a known magnet or with a U, 83 quadrupole couplings lay typically 10% from the measured ones, but small ones can be far off, and in four salts with nearly degenerate d orbitals Fe's Mössbauer splittings were mostly 1.6 to 3 times too large."}, "notes": ["The gradients are for atoms at rest. Vzz is the tensor's principal value of largest size. A coupling is the size of eQVzz/h, for the isotope's tabulated quadrupole moment Q (Stone, IAEA, INDC(NDS)-0833, 2021). A site's number counts its element's sites in the structure's order.", "Spin–orbit coupling is left out, which can move the gradients at and beside Tl and Sb. In our tests it moved some heavy elements' by next to nothing, and Bi's in Bi₂Se₃ by over half.", "We haven't compared a gradient at Tl1, Tl2 and Tl3 with measurement, so the known error doesn't cover it.", "The gradients are those of the magnetic state, whose order, uneven filling of the orbitals or slight distortion can give a site a gradient or an asymmetry that the structure's symmetry forbids. Where it makes a site's atoms differ, the largest is given. An NQR line leaves out the hyperfine field of that order, which would split it.", "The remaining notes are on the crystal's structure and ground state.", "r²SCAN+rVV10 can choose the wrong magnetic order, or give one to a crystal that really has none."], "caution": "The crystal's structure or ground state is in some doubt; see the notes after the results.", "structure": {"cell": {"a": 18.304, "b": 8.11, "c": 9.592, "beta": 114.5}, "sites": [["Tl", "2a", 0, 0, 0], ["Tl", "4i", 0.2504, 0, 0.0259], ["Tl", "4i", 0.2987, 0, 0.6266], ["Sb", "4h", 0, 0.2595, 0.5], ["Br", "4i", -0.0257, 0, 0.6733], ["Br", "4i", 0.5046, 0, 0.2904], ["Br", "8j", 0.1239, 0.2543, 0.079], ["Br", "8j", 0.1652, 0.2571, 0.6635]], "relaxed_in": "r²SCAN+rVV10", "starting_structure": "a calculated one from the Alexandria database"}, "values": {"sites": {"Tl1": {"Vzz_1e21_V_per_m2": 16.5, "asymmetry": 0.0}, "Tl2": {"Vzz_1e21_V_per_m2": 6.97, "asymmetry": 0.79}, "Tl3": {"Vzz_1e21_V_per_m2": -1.66, "asymmetry": 0.03}, "Sb": {"Vzz_1e21_V_per_m2": -11.0, "asymmetry": 0.21, "isotope": "121Sb", "quadrupole_coupling_size_MHz": 145, "highest_NQR_line_MHz": 43.1}, "Br1": {"Vzz_1e21_V_per_m2": -26.9, "asymmetry": 0.1, "Vzz_axis": "at 87° to its shortest bond (to Sb)", "isotope": "79Br", "quadrupole_coupling_size_MHz": 200, "highest_NQR_line_MHz": 100}, "Br2": {"Vzz_1e21_V_per_m2": -25.4, "asymmetry": 0.18, "Vzz_axis": "at 89° to its shortest bond (to Sb)", "isotope": "79Br", "quadrupole_coupling_size_MHz": 190, "highest_NQR_line_MHz": 95.5}, "Br3": {"Vzz_1e21_V_per_m2": 21.4, "asymmetry": 0.56, "Vzz_axis": "towards a neighbouring Tl", "isotope": "79Br", "quadrupole_coupling_size_MHz": 160, "highest_NQR_line_MHz": 83.9}, "Br4": {"Vzz_1e21_V_per_m2": 23.0, "asymmetry": 0.18, "Vzz_axis": "towards a neighbouring Sb", "isotope": "79Br", "quadrupole_coupling_size_MHz": 171, "highest_NQR_line_MHz": 86.1}}}, "ground_state": {"method": "r²SCAN+rVV10", "program": "dft", "energy_above_hull_meV_per_atom": 85, "magnetic_order": "antiferromagnetic"}, "notes_on_the_results": {"notes": ["By Löwdin's projections, Br1's p orbital along the axis of Vzz holds 1.93 electrons, and the two across it 1.67 each on average; Br2's p orbital along the axis of Vzz holds 1.89 electrons, and the two across it 1.67 each on average; Br4's p orbital along the axis of Vzz holds 1.62 electrons, and the two across it 1.86 each on average. These counts move charge from anions to cations, so they compare only between sites with like neighbours, and to about 0.03 electron. In our tests such counts followed large changes of a gradient, but not always those of about 10%.", "The remaining notes are on the crystal's structure and ground state.", "The crystal's relaxation moved far from the starting structure.", "The ground state's band edges weren't searched for again with spin–orbit coupling, so its gap with that may be too wide.", "In r²SCAN+rVV10, a gap as narrow as this crystal's is often half the real one, or less."]}, "run_times": {"this_property": ["r²SCAN+rVV10 single point with electric field gradients (38 atoms, 36 k-points, spin-polarised): 2.5 min on 16 vCPUs (Intel Xeon).", "r²SCAN+rVV10 single point (38 atoms, 36 k-points, spin-polarised): 2.5 min on 16 vCPUs (Intel Xeon).", "Together these used 80 vCPU-minutes."]}}